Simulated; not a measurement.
{"formula": "La2CoCuN", "space_group": "P4/mmm", "property": "magnetic ordering temperature, exchange couplings and magnons", "method": {"name": "r²SCAN linear response, with a classical Monte Carlo", "program": "The DFT code and UppASD 6.0.2"}, "notes": ["The spins are turned slightly, with all the electrons free to relax, and the energy is mapped on E = −Σ J e·e over pairs of unit vectors, so a positive J favours parallel spins.", "The model leaves out anisotropy, which can hold a collinear order against a small gain.", "The Curie–Weiss temperature is much rougher than an ordering temperature, and can have the wrong sign where couplings compete.", "A coupling's neighbours are the number of such pairs that an atom of its first site has, on average.", "The remaining notes are on the crystal's structure and ground state.", "r²SCAN can give a metal moments that are too large, or that the real one lacks, and can choose the wrong order."], "caution": "Some of these results are doubtful; see the notes after them.", "values": {"neel_temperature_K": null, "mean_field_temperature_K": null, "curie_weiss_temperature_K": 440, "model_keeps_the_order": false, "magnon_bandwidth_meV": null, "mean_spins_with_what_they_induce_μB": {"Co": 1.17}, "chief_couplings": [{"pair": "Co–Co", "distance_Å": 3.64, "neighbours": 2, "spins": "parallel", "J_meV": 93.2}, {"pair": "Co–Co", "distance_Å": 5.21, "neighbours": 2, "spins": "parallel", "J_meV": -4.0}, {"pair": "Co–Co", "distance_Å": 5.21, "neighbours": 2, "spins": "opposed", "J_meV": 0.4}, {"pair": "Co–Co", "distance_Å": 6.36, "neighbours": 4, "spins": "opposed", "J_meV": -1.3}, {"pair": "Co–Co", "distance_Å": 6.36, "neighbours": 4, "spins": "parallel", "J_meV": -0.7}, {"pair": "Co–Co", "distance_Å": 7.29, "neighbours": 2, "spins": "parallel", "J_meV": -16.2}, {"pair": "Co–Co", "distance_Å": 7.37, "neighbours": 4, "spins": "opposed", "J_meV": -5.3}, {"pair": "Co–Co", "distance_Å": 8.96, "neighbours": 4, "spins": "opposed", "J_meV": 2.7}, {"pair": "Co–Co", "distance_Å": 8.96, "neighbours": 4, "spins": "parallel", "J_meV": 0.4}]}, "structure": {"cell": {"a": 5.209, "c": 3.644}, "sites": [["La", "2e", 0, 0.5, 0.5], ["Co", "1a", 0, 0, 0], ["Cu", "1c", 0.5, 0.5, 0], ["N", "1b", 0, 0, 0.5]], "relaxed_in": "r²SCAN", "starting_structure": "a calculated one from the Alexandria database"}, "ground_state": {"method": "r²SCAN", "program": "dft", "energy_above_hull_meV_per_atom": 114, "magnetic_order": "antiferromagnetic"}, "notes_on_the_results": {"notes": ["In this calculation it is a metal. The moments on La (0.16 μB) and N (0.15 μB) count as induced, and not as spins. Induced moments are by Hirshfeld's partitioning.", "All of one atom's couplings add up to: Co +168 meV. In such a sum each counts as positive where it favours this order. The model fades them out between 12 and 24 Å, and each sum is of the faded ones, though the chief couplings are given whole. Pairs that the crystal's symmetry relates have different couplings in this order, which no Heisenberg model on a rigid lattice would give. The couplings are therefore averaged, and then add up to: Co +181 meV. In the model, parallel spins lie 34 meV per spin above this order, with the structure held.", "In the model this order is stable against every small turn, so no spiral, canting or other order lies lower. That is for the averaged couplings. With those that were calculated, a small turn lowers this order's energy markedly, so a canted state or another order may lie lower.", "In a classical Monte Carlo (UppASD) it orders at 278 K, against 700 K in mean field. Moments this small change their size as they turn, which the model leaves out, so the temperatures may be wrong by a factor of two or more.", "Magnons, by UppASD's linear spin-wave theory without anisotropy: their band is 693 meV wide, and long waves travel at 48 km/s in the fastest direction. The long waves' speed in the slowest direction couldn't be settled. The higher magnons would be broadened by the electrons' spin flips. The model holds these small moments at a fixed size, so its magnons may be far off.", "Since the couplings that were calculated leave this order far from stable, neither its ordering temperatures nor its magnons count as values.", "The response is on a k-mesh of 512 points, with a smearing of 0.1 eV.", "A metal's distant couplings converge slowly. In our test on 142 metals of up to 16 atoms, by the force theorem, a k-mesh 1.5 times as fine, with the couplings faded out by 36 Å, changed the mean-field temperature by a median 1%. It changed those stiffnesses and magnon speeds that we would give as values by a median 3%, and one in ten by over 14%, and it reversed the order's stability against small turns in 9 of the metals."]}, "run_times": {"this_property": ["r²SCAN single point (10 atoms, 72 k-points, spin-polarised, light settings): 7 s on 4 vCPUs (AMD EPYC).", "r²SCAN single point with exchange couplings (10 atoms, 512 k-points, spin-polarised): 8.0 min on 16 vCPUs (Intel Xeon).", "UppASD, classical Heisenberg Monte Carlo temperature scan with the model's ground state and spin waves (2 spins and 588 couplings per cell, supercells of some thousands of spins): 4.3 min on 2 vCPUs (AMD EPYC).", "Together these used 2.3 vCPU-hours."]}}